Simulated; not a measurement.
{"formula": "Co2NiPd", "space_group": "P4/nmm", "property": "orbital make-up of the electronic states", "method": {"name": "r²SCAN, with Löwdin's projections of the states", "program": "our DFT code", "known_error": "In our tests on 61 crystals, our DFT code and VASP agreed within 0.05 eV on a centre and 1 point on a share nine times in ten, but another choice of orbitals often changes a share by 10 to 60% of itself, and typically moves a centre by 0.1 eV, or by 0.3 for an early metal's d and 0.7 for a metal's p."}, "notes": ["Our DFT code projects the states on free atoms' orbitals, made orthogonal by Löwdin's method, and our own script averages over energy, so counts and shares are approximate.", "A shell's centre is the mean energy of the middle 80% of its filled states, over all its element's atoms, and its marks are the means around their 10% and 90% points. Its count includes its share of the bonds, so a formally empty shell has one too.", "Energies are from the Fermi level, and states are counted down to −12 eV. A shell may have gaps between its marks, so its centre is a mean and needn't be a level. Weight in a distant band can pull a mark far out, and the centre too.", "Densities of states are of both spins, and are converged to about 5%, except beside narrow peaks and in dips. Those at the Fermi level are averaged over about 0.1 eV, so beside a steep edge they take in its tail.", "The rest of the states lies in shells that aren't named, such as most elements' outer s, or in no orbital, as between the atoms. Most metals' empty p shells aren't projected on, so their neighbours' counts and shares take in part of that weight.", "The remaining notes are on the crystal's structure and ground state.", "r²SCAN puts the magnetic metals Cr, Fe and Co too low in energy beside many of their compounds, so one that has been made can seem unstable, most of all where that element is among its competing phases.", "r²SCAN can give a metal moments that are too large, or that the real one lacks, and can choose the wrong order."], "structure": {"origin_choice": 2, "cell": {"a": 2.572, "c": 14.329}, "sites": [["Co", "2c", 0.25, 0.25, 0.0565], ["Co", "2c", 0.25, 0.25, 0.2922], ["Ni", "2c", 0.25, 0.25, 0.826], ["Pd", "2c", 0.25, 0.25, 0.5759]], "relaxed_in": "r²SCAN", "starting_structure": "a calculated one from the Alexandria database"}, "values": {"filled_shells": {"Co 3d": {"electrons_per_atom": 7.7, "centre_eV": -2.87, "lower_mark_eV": -5.0, "upper_mark_eV": -0.8}, "Ni 3d": {"electrons_per_atom": 8.8, "centre_eV": -2.4, "lower_mark_eV": -4.3, "upper_mark_eV": -1.0}, "Pd 4d": {"electrons_per_atom": 9.3, "centre_eV": -3.26, "lower_mark_eV": -5.5, "upper_mark_eV": -1.1}}, "states_at_the_fermi_level_per_eV_per_atom": 0.77, "mean_states_per_eV_per_atom_in_ranges_from_the_fermi_level": {"−1.5 to 0 eV": 1.23, "−0.3 to 0 eV": 0.81, "0 to 0.3 eV": 0.74, "0 to 1.5 eV": 0.94}, "shares_at_the_fermi_level_percent": {"Co 3d": 55, "Ni 3d": 20, "Pd 4d": 14, "the rest": 12}, "states_at_the_fermi_level_per_eV_per_atom_of_its_element": {"Co 3d": 0.84, "Ni 3d": 0.61, "Pd 4d": 0.43}}, "ground_state": {"method": "r²SCAN", "program": "our DFT code", "energy_above_hull_meV_per_atom": 64, "magnetic_order": "ferromagnetic"}, "notes_on_the_results": {"notes": ["Within 1.5 eV of the Fermi level the density of states, per eV and atom and averaged over about 0.1 eV, is highest (2.42) at the lower end of that range. Within 1.5 eV of the Fermi level it is lowest (0.37) at the upper end of that range."]}, "run_times": {"this_property": ["Our DFT code, r²SCAN single point with density of states (8 atoms, 588 k-points, 3,125-point k-mesh for the density of states, spin-polarised): 57 s on 16 vCPUs (Intel Xeon)."]}}